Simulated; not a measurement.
{"formula": "WCrSi2", "space_group": "P4mm", "property": "orbital make-up of the electronic states", "method": {"name": "r²SCAN, with Löwdin's projections of the states", "program": "our DFT code", "known_error": "In our tests on 61 crystals, our DFT code and VASP agreed within 0.05 eV on a centre and 1 point on a share nine times in ten, but another choice of orbitals often changes a share by 10 to 60% of itself, and typically moves a centre by 0.1 eV, or by 0.3 for an early metal's d and 0.7 for a metal's p."}, "notes": ["Our DFT code projects the states on free atoms' orbitals, made orthogonal by Löwdin's method, and our own script averages over energy, so counts and shares are approximate.", "A shell's centre is the mean energy of the middle 80% of its filled states, over all its element's atoms, and its marks are the means around their 10% and 90% points. Its count includes its share of the bonds, so a formally empty shell has one too.", "Energies are from the Fermi level, and states are counted down to −17 eV. A shell may have gaps between its marks, so its centre is a mean and needn't be a level. Weight in a distant band can pull a mark far out, and the centre too.", "Densities of states are of both spins, and are converged to about 5%, except beside narrow peaks and in dips. Those at the Fermi level are averaged over about 0.1 eV, so beside a steep edge they take in its tail.", "The rest of the states lies in shells that aren't named, such as most elements' outer s, or in no orbital, as between the atoms. Most metals' empty p shells aren't projected on, so their neighbours' counts and shares take in part of that weight.", "These states are calculated without spin–orbit coupling, which would split W 5d.", "The remaining notes are on the crystal's structure and ground state.", "r²SCAN puts the magnetic metals Cr, Fe and Co too low in energy beside many of their compounds, so one that has been made can seem unstable, most of all where that element is among its competing phases."], "structure": {"cell": {"a": 3.091, "c": 5.358}, "sites": [["W", "1a", 0, 0, 0], ["Cr", "1b", 0.5, 0.5, 0.289], ["Si", "1a", 0, 0, 0.5009], ["Si", "1b", 0.5, 0.5, 0.7554]], "relaxed_in": "r²SCAN", "starting_structure": "a calculated one from the Alexandria database"}, "values": {"filled_shells": {"W 5d": {"electrons_per_atom": 5.2, "centre_eV": -3.1, "lower_mark_eV": -6.8, "upper_mark_eV": -1.0}, "Cr 3d": {"electrons_per_atom": 5.4, "centre_eV": -2.22, "lower_mark_eV": -5.3, "upper_mark_eV": -0.7}, "Si 3p": {"electrons_per_atom": 2.7, "centre_eV": -4.82, "lower_mark_eV": -10.0, "upper_mark_eV": -1.7}}, "states_at_the_fermi_level_per_eV_per_atom": 0.28, "mean_states_per_eV_per_atom_in_ranges_from_the_fermi_level": {"−1.5 to 0 eV": 0.51, "−0.3 to 0 eV": 0.29, "0 to 0.3 eV": 0.33, "0 to 1.5 eV": 0.63}, "shares_at_the_fermi_level_percent": {"Cr 3d": 51, "W 5d": 30, "Si 3p": 12, "the rest": 7}, "states_at_the_fermi_level_per_eV_per_atom_of_its_element": {"W 5d": 0.33, "Cr 3d": 0.56, "Si 3p": 0.068}}, "ground_state": {"method": "r²SCAN", "program": "our DFT code", "energy_above_hull_meV_per_atom": 86, "magnetic_order": "none"}, "notes_on_the_results": {"notes": ["Within 1.5 eV of the Fermi level the density of states, per eV and atom and averaged over about 0.1 eV, is highest (1.85) at +1.45 eV. Within 1.5 eV of the Fermi level it is lowest (0.26) at −0.05 eV."]}, "run_times": {"this_property": ["Our DFT code, r²SCAN single point with density of states (4 atoms, 847 k-points, 5,292-point k-mesh for the density of states): 30 s on 4 vCPUs (Intel Xeon)."]}}